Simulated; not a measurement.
{"formula": "SrAl2Te4", "space_group": "I422", "property": "effective masses", "method": {"name": "r²SCAN+rVV10 without spin–orbit coupling or phonons, as the bare bands' conductivity masses, averaged over each edge's carriers at 300 K", "program": "The DFT code and BoltzTraP2 26.3.1", "known_error": "In our tests against HSE06 with spin–orbit coupling, r²SCAN's mean masses were 8% off for the electrons of 12 semiconductors and 13% off for the holes of nine, which were mostly too light."}, "notes": ["A carrier's mass is the harmonic mean over directions.", "The distance to the next band is the least at one k-point, among the states within 0.1 eV of the edge.", "Spin–orbit coupling on its heavy atoms can change the masses markedly.", "Coordinates of k are in the reciprocal axes of the conventional cell.", "The remaining notes are on the crystal's structure and ground state.", "The gap in r²SCAN+rVV10 is typically 20 to 30% too narrow, by our tests.", "With spin–orbit coupling a gap in r²SCAN+rVV10 is usually too narrow, so it needn't be nearer the real one than the gap without."], "caution": "The crystal's structure or ground state is in some doubt; see the notes after the results.", "structure": {"cell": {"a": 8.312, "c": 6.688}, "sites": [["Sr", "2a", 0, 0, 0], ["Al", "4c", 0, 0.5, 0], ["Te", "8j", 0.1727, 0.6727, 0.25]], "relaxed_in": "r²SCAN+rVV10", "starting_structure": "a calculated one from the Materials Project"}, "values": {"electron_mass_mₑ": 0.31, "electron_masses_by_direction_mₑ": {"in the ab plane": 0.33, "along c": 0.27}, "electron_density_of_states_mass_mₑ": 0.3, "effective_density_of_conduction_states_at_300_K_per_cm3": 4.1e+18, "conduction_bottom_at": "zone-boundary point k = (1, 0, 0)", "distance_to_the_next_conduction_band_eV": 1.49, "hole_mass_mₑ": 0.58, "hole_masses_by_direction_mₑ": {"in the ab plane": 0.71, "along c": 0.42}, "hole_density_of_states_mass_mₑ": 1.3, "effective_density_of_valence_states_at_300_K_per_cm3": 3.6e+19, "valence_top_at": "Γ", "distance_to_the_next_valence_band_eV": 0.01}, "ground_state": {"method": "r²SCAN+rVV10", "program": "dft", "energy_above_hull_meV_per_atom": 13, "magnetic_order": "none"}, "notes_on_the_results": {"notes": ["The remaining notes are on the crystal's structure and ground state.", "The crystal lies 13 meV per atom above another structure of this formula, one built by analogy with a form of BaAl₂Te₄, in space group P4/nbm."]}, "run_times": {"this_property": ["r²SCAN+rVV10 single point with band energies (7 atoms, 45 k-points, bands at 30 k-points): 11 s on 4 vCPUs (AMD EPYC).", "r²SCAN+rVV10 single point with band energies, 5 runs (7 atoms, 45 k-points): from 11 s (bands at 156 k-points) to 18 s (bands at 320 k-points) on 16 vCPUs (AMD EPYC), summing to 70 s.", "BoltzTraP2, band interpolation and Boltzmann transport (7 atoms, 4 bands, 651 irreducible k-points): 21 s on 4 vCPUs (AMD EPYC).", "Together these used 21 vCPU-minutes."]}}